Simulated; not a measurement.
{"formula": "YZrCu6", "space_group": "Pmm2", "property": "electric field gradients and quadrupole couplings", "method": {"name": "r²SCAN", "program": "dft", "known_error": "In our tests on 74 crystals, 83 quadrupole couplings of various elements lay typically 10% from the measured ones, and within 25% four times in five, though small ones can be far off."}, "notes": ["The gradients are for atoms at rest. Vzz is the tensor's principal value of largest size. A coupling is the size of eQVzz/h, for the isotope's tabulated quadrupole moment Q (Stone, IAEA, INDC(NDS)-0833, 2021). A site's number counts its element's sites in the structure's order."], "caution": "Some of these results are doubtful; see the notes after them.", "structure": {"cell": {"a": 4.318, "b": 5.845, "c": 4.82}, "sites": [["Y", "1a", 0, 0, 0], ["Zr", "1d", 0.5, 0.5, 0.2935], ["Cu", "1b", 0, 0.5, 0.946], ["Cu", "1c", 0.5, 0, 0.419], ["Cu", "2g", 0, 0.2658, 0.4957], ["Cu", "2h", 0.5, 0.2869, 0.7914]], "relaxed_in": "r²SCAN", "starting_structure": "a calculated one from the Open Quantum Materials Database"}, "values": {"sites": {"Y": {"Vzz_1e21_V_per_m2": -3.27, "asymmetry": 0.55}, "Zr": {"Vzz_1e21_V_per_m2": 2.53, "asymmetry": 0.08, "isotope": "91Zr", "quadrupole_coupling_size_MHz": 10.8, "highest_NQR_line_MHz": 3.22}, "Cu1": {"Vzz_1e21_V_per_m2": 1.57, "asymmetry": 0.31, "Vzz_axis": "along b", "isotope": "63Cu", "quadrupole_coupling_size_MHz": 8.37, "highest_NQR_line_MHz": 4.25}, "Cu2": {"Vzz_1e21_V_per_m2": -3.0, "asymmetry": 0.82, "Vzz_axis": "along b", "isotope": "63Cu", "quadrupole_coupling_size_MHz": 16.0, "highest_NQR_line_MHz": 8.84}, "Cu3": {"Vzz_1e21_V_per_m2": -2.51, "asymmetry": 0.75, "Vzz_axis": "along a", "isotope": "63Cu", "quadrupole_coupling_size_MHz": 13.4, "highest_NQR_line_MHz": 7.28}, "Cu4": {"Vzz_1e21_V_per_m2": 4.26, "asymmetry": 0.02, "Vzz_axis": "at 86° to its shortest bond (to Cu)", "isotope": "63Cu", "quadrupole_coupling_size_MHz": 22.7, "highest_NQR_line_MHz": 11.3}}}, "ground_state": {"method": "r²SCAN", "program": "dft", "energy_above_hull_meV_per_atom": 70, "magnetic_order": "none"}, "notes_on_the_results": {"notes": ["By Löwdin's projections, Cu2's d orbitals hold 9.74 electrons, and dxy + dx²−y² − (dxz + dyz)/2 − dz² is +0.02, with z along the axis of Vzz; Cu3's d orbitals hold 9.72 electrons, and dxy + dx²−y² − (dxz + dyz)/2 − dz² is +0.02, with z along the axis of Vzz; Cu4's d orbitals hold 9.72 electrons, and dxy + dx²−y² − (dxz + dyz)/2 − dz² is +0.01, with z along the axis of Vzz. These counts move charge from anions to cations, so they compare only between sites with like neighbours, and to about 0.03 electron. A positive imbalance makes Vzz more positive, but uneven p orbitals, which aren't counted, often outweigh it.", "At Y and Zr, a coarser mesh of k-points may change the gradient by up to a quarter, or by 0.04 × 10²¹ V/m² where it is small.", "Where the asymmetry is near 1, Vzz's sign and axis say little."]}, "run_times": {"this_property": ["r²SCAN single point with electric field gradients, 2 runs (8 atoms): 33 s (1,540 k-points) and 48 s (3,120 k-points) on 16 vCPUs (AMD EPYC).", "r²SCAN single point (8 atoms, 672 k-points): 73 s on 4 vCPUs (AMD EPYC).", "Together these used 26 vCPU-minutes."]}}